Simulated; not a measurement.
{"material": "amorphous C₅₆H₄₄ at 2.476 g/cm³", "nominal_atomic_percent": {"C": 56.0, "H": 44.0}, "how_its_cells_were_made": "Learned potentials (NEPs) cooled 6 melts of about 146 atoms (starting temperature 4000 K) at 8.8 K/ps, at the stated density. Of several coolings of each, the amorphous one of lowest energy was annealed by the learned potential PET-MAD. The amorphous ones were 6 from NEP89. VASP, in r²SCAN+rVV10 without spin, then relaxed each glass's atoms at 0 K. Springs hindered gas molecules from forming while it was hot. The density is an input. So fast a quench leaves far more dangling bonds than a real film has, and the composition may really crystallise or unmix.", "cell": "Number 2 of 6. One cell's values scatter about the glass's.", "atoms_in_the_cell": {"C": 82, "H": 64}, "structure": {"method": "A learned potential's quench, last relaxed in r²SCAN+rVV10 by our DFT code.", "cubic_cell_side_angstrom": 8.895, "positions_angstrom": {"C": [[4.53, 1.34, 3.54], [5.05, 7.2, 0.49], [7.13, 5.84, 2.92], [4.4, 7.13, 5.63], [6.56, 2.87, 6.45], [1.84, 0.44, 6.5], [0.66, 2.77, 8.56], [4.9, 7.75, 7.97], [0.83, 7.19, 7.07], [7.23, 3.15, 0.37], [1.7, 8.39, 5.27], [4.76, 8.35, 1.39], [1.8, 4.31, 7.0], [0.05, 4.39, 1.54], [1.57, 8.83, 8.86], [1.76, 2.89, 7.47], [8.48, 0.01, 6.93], [4.07, 6.1, 0.78], [0.11, 2.32, 5.91], [6.69, 4.5, 2.45], [2.95, 1.15, 3.85], [3.15, 3.61, 3.21], [8.21, 4.79, 7.83], [5.2, 1.77, 2.17], [8.44, 5.64, 3.63], [0.7, 2.39, 2.17], [0.65, 7.53, 1.86], [4.97, 8.8, 3.87], [6.37, 8.5, 4.3], [4.18, 2.92, 6.99], [8.23, 7.45, 6.91], [5.75, 0.56, 1.46], [1.88, 5.65, 2.89], [5.98, 5.78, 7.07], [4.28, 5.43, 2.12], [3.15, 6.84, 6.53], [7.05, 5.72, 8.14], [6.29, 2.19, 5.11], [2.54, 2.2, 5.01], [7.64, 4.11, 1.4], [2.83, 8.15, 2.88], [1.0, 3.35, 1.01], [2.98, 4.84, 2.48], [4.11, 8.48, 5.02], [0.54, 4.81, 2.87], [4.51, 6.19, 4.46], [2.11, 3.39, 4.22], [8.11, 4.99, 4.89], [8.8, 2.31, 4.49], [3.94, 2.15, 5.66], [7.33, 0.46, 3.61], [0.79, 3.24, 3.49], [7.07, 0.26, 2.12], [1.77, 7.03, 5.93], [4.19, 0.67, 6.04], [7.64, 7.08, 8.21], [7.88, 2.38, 6.94], [7.41, 1.94, 4.09], [2.01, 7.02, 2.18], [3.21, 0.31, 7.05], [4.93, 2.43, 4.5], [2.47, 0.72, 2.48], [7.57, 0.97, 7.48], [2.8, 8.62, 4.35], [3.12, 2.86, 8.06], [5.49, 2.58, 7.57], [3.39, 7.85, 7.62], [1.07, 0.93, 2.19], [4.6, 4.78, 4.77], [4.34, 7.93, 2.76], [0.67, 8.82, 1.12], [4.57, 3.73, 3.72], [1.52, 1.94, 6.23], [5.22, 4.21, 2.34], [5.42, 7.08, 6.77], [2.56, 7.76, 8.79], [4.48, 6.52, 3.17], [8.21, 3.3, 8.11], [0.96, 8.68, 7.47], [2.64, 6.67, 0.81], [4.92, 3.05, 1.34], [5.76, 3.28, 0.03]], "H": [[0.15, 6.71, 1.35], [7.53, 0.94, 8.56], [2.02, 5.86, 3.95], [6.43, 6.15, 3.65], [8.52, 2.31, 2.09], [3.09, 2.77, 2.54], [3.29, 2.09, 8.81], [3.89, 8.8, 0.91], [5.45, 1.53, 7.81], [5.55, 4.31, 8.76], [2.07, 0.89, 8.89], [6.03, 6.84, 0.73], [2.68, 4.45, 6.42], [7.16, 6.55, 2.11], [8.41, 7.1, 0.06], [7.37, 8.16, 1.85], [1.03, 6.49, 7.85], [2.02, 3.74, 1.07], [4.25, 3.96, 6.77], [0.52, 1.44, 4.24], [7.36, 2.16, 0.79], [4.09, 5.36, 8.89], [5.18, 5.08, 7.3], [0.06, 4.47, 5.29], [0.09, 7.69, 2.76], [5.2, 8.79, 8.06], [8.6, 0.1, 0.7], [6.63, 3.93, 6.38], [6.66, 5.46, 0.21], [3.07, 1.15, 1.67], [8.6, 0.33, 5.9], [6.6, 0.64, 7.14], [5.17, 0.58, 6.47], [8.29, 0.0, 3.82], [5.46, 4.58, 5.37], [6.97, 3.9, 3.3], [3.9, 3.16, 1.09], [6.1, 2.13, 2.6], [7.78, 5.75, 5.55], [6.18, 1.19, 5.47], [6.93, 7.84, 8.5], [5.98, 0.83, 0.44], [7.74, 0.94, 1.65], [7.67, 7.12, 6.05], [2.01, 5.78, 0.54], [0.99, 4.63, 6.4], [0.56, 0.56, 3.05], [1.49, 6.22, 5.28], [7.34, 4.24, 4.79], [0.12, 5.18, 8.44], [2.0, 4.27, 4.84], [0.73, 8.48, 4.79], [8.88, 6.59, 3.9], [6.42, 5.43, 6.17], [1.88, 4.94, 7.87], [3.28, 5.86, 6.96], [3.37, 0.95, 7.88], [8.48, 4.99, 6.83], [3.76, 4.58, 5.41], [6.62, 7.49, 4.06], [7.26, 2.52, 3.2], [6.45, 8.5, 5.39], [0.47, 1.73, 8.71], [3.23, 3.78, 8.62]]}}, "density": {"method": "It's an input.", "g_per_cm3": 2.48}, "pressure": {"method": "The static pressure at that density, in r²SCAN+rVV10 by our DFT code.", "known_error": "It was within 1.5 GPa of VASP's in 19 films. It depends on the quench, and isn't a prediction of a deposited film's stress.", "caution": "Some of these results are doubtful; see the notes after them.", "gpa": 28.4, "notes_on_the_results": {"caution": ["At this density the quenched network is strongly compressed, so the values below aren't those of a film that is free of stress."]}}, "thermal_conductivity": {"method": "Calculated by the harmonic theory of Allen and Feldman, in r²SCAN+rVV10 without spin, by our plane-wave PAW DFT code. That relaxed the cell's atoms again at its volume, to 0.003 eV/Å, and found its force constants by perturbation theory, at 500 eV and the k-point (¼, ¼, ¼). They were interpolated to 4×4×4 wavevectors. The long-ranged forces of the Born charges are left out in this cell, where the filled and empty levels at that k-point, which may be a defect's, lie within 0.5 eV, and the levels there are smeared by 0.05 eV. A mode's diffusivity sums its couplings to the others by the heat flux, and we gave that sum's delta function a Gaussian's standard deviation of 2.7 meV, which is four spacings of the lower half of the modes. The modes have Bose–Einstein statistics, and the structure is frozen at every temperature. Anharmonicity, the long free paths of sound waves, any electrons' heat and a film's interfaces are left out.", "known_error": "It failed its check, and can read far too low. For 17 films of silicon nitride, silicon and carbon at room temperature, it gave a median 0.7 of the measured value, and 0.4 to 1.0 for eight in ten. It told them apart no better than one constant does. Hydrogenated silicon came out at a third of the measured value, and a bulk diamond-like carbon at under a tenth. Three carbon films read 0.8 to 1.5 at room temperature, and 0.4 to 0.9 at 100 K.", "cautions": ["Some of these results are doubtful; see the notes after them."], "at_300_k_w_per_m_k": 1.49, "along_x_y_and_z_at_300_k_w_per_m_k": [1.49, 1.42, 1.57], "by_temperature_w_per_m_k": {"100 K": 0.383, "150 K": 0.689, "200 K": 0.986, "250 K": 1.26, "300 K": 1.49, "400 K": 1.88, "500 K": 2.15, "600 K": 2.35}, "notes_on_the_results": {"cautions": ["In this cell, halving or doubling the Gaussian changes the value at 100 K by 31%."]}}, "run_times": ["r²SCAN+rVV10 relaxation, perturbation theory and Allen–Feldman sums in our DFT code (146 atoms): 409 s on 16 vCPUs (AMD EPYC)."]}